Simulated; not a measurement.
{"formula": "Sr10O(PO4)6", "space_group": "P3", "property": "orbital make-up of the electronic states", "method": {"name": "r²SCAN, with Löwdin's projections of the states", "program": "our DFT code", "known_error": "In our tests on 61 crystals, our DFT code and VASP agreed within 0.05 eV on a centre and 1 point on a share nine times in ten, but another choice of orbitals often changes a share by 10 to 60% of itself, and typically moves a centre by 0.1 eV, or by 0.3 for an early metal's d and 0.7 for a metal's p."}, "notes": ["Our DFT code projects the states on free atoms' orbitals, made orthogonal by Löwdin's method, and our own script averages over energy, so counts and shares are approximate.", "A shell's centre is the mean energy of the middle 80% of its filled states, over all its element's atoms, and its marks are the means around their 10% and 90% points. Its count includes its share of the bonds, so a formally empty shell has one too.", "What a shell has below the lowest energy that is counted, as in the 2s bands of N, O and F, is left out, so its count can be short.", "Energies are from the valence-band top, and states are counted down to −12 eV. A shell may have gaps between its marks, so its centre is a mean and needn't be a level. Weight in a distant band can pull a mark far out, and the centre too.", "The shares of the highest filled and the lowest empty state are means over any states that are degenerate with them. Those within 0.3 eV can differ, since a flatter band nearby can outweigh that state.", "The empty d shell of Sr is projected on for the shares, and not for the counts.", "The d shell of Sr is wide enough to take in part of the neighbours' states, so its weight in the filled states can be too high.", "The remaining notes are on the crystal's structure and ground state.", "The gap in r²SCAN is typically 20 to 30% too narrow, by our tests."], "caution": "Some of these results are doubtful; see the notes after them.", "structure": {"cell": {"a": 9.744, "c": 7.264}, "sites": [["Sr", "1a", 0, 0, 0], ["Sr", "1a", 0, 0, 0.4913], ["Sr", "1b", "1/3", "2/3", 0.0292], ["Sr", "1b", "1/3", "2/3", 0.5213], ["Sr", "3d", 0.4107, 0.3492, 0.7672], ["Sr", "3d", 0.4299, 0.1086, 0.2547], ["P", "3d", 0.027, 0.3039, 0.7613], ["P", "3d", 0.0727, 0.7083, 0.2644], ["O", "1c", "2/3", "1/3", 0.164], ["O", "3d", 0.038, 0.611, 0.0851], ["O", "3d", 0.0954, 0.8799, 0.7281], ["O", "3d", 0.1448, 0.4837, 0.7727], ["O", "3d", 0.1833, 0.1831, 0.254], ["O", "3d", 0.1952, 0.4496, 0.2867], ["O", "3d", 0.3054, 0.0687, 0.94], ["O", "3d", 0.3649, 0.0951, 0.6074], ["O", "3d", 0.4063, 0.4075, 0.4288]], "relaxed_in": "r²SCAN", "starting_structure": "a calculated one from the Materials Project"}, "values": {"filled_shells": {"P 3p": {"electrons_per_atom": 1.0, "centre_eV": -6.1, "lower_mark_eV": -6.5, "upper_mark_eV": -4.7}, "O 2p": {"electrons_per_atom": 5.1, "centre_eV": -3.68, "lower_mark_eV": -6.7, "upper_mark_eV": -1.6}}, "shares_within_0.3_eV_of_the_valence_band_top_percent": {"O 2p": 84, "Sr 4d": 11, "the rest": 4}, "shares_within_0.3_eV_of_the_conduction_band_bottom_percent": {"Sr 4d": 44, "O 2p": 6, "P 3p": 1, "the rest": 50}, "shares_of_the_highest_filled_state_percent": {"O 2p": 86, "Sr 4d": 9, "the rest": 4}, "shares_of_the_lowest_empty_state_percent": {"Sr 4d": 37, "O 2p": 3, "P 3p": 1, "the rest": 59}}, "ground_state": {"method": "r²SCAN", "program": "our DFT code", "energy_above_hull_meV_per_atom": 14, "magnetic_order": "none"}, "notes_on_the_results": {"notes": ["The rest of the states lies in shells that aren't named, such as most elements' outer s, or in no orbital, as between the atoms. At the conduction-band bottom it is so large that the named shells are a poor description. Most metals' empty p shells aren't projected on, so their neighbours' counts and shares take in part of that weight."]}, "run_times": {"this_property": ["Our DFT code, r²SCAN single point with density of states, 2 runs (41 atoms, 36 k-points, 392-point k-mesh for the density of states): 3.0 to 3.1 min each on 16 vCPUs (AMD EPYC).", "Of these, the runs added for the analysis of the shells (methods run: r²SCAN) used 50 vCPU-minutes.", "Of these, the runs added for the analysis of the band edges (methods run: r²SCAN) used 48 vCPU-minutes.", "A calculation may also rest on runs that weren't added for it."]}}